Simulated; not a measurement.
{"molecule": "WO2F2", "what": "The cross section and rate for the ionisation of difluorodioxotungsten by electrons, with its polarisability, in the gas", "formula": "F2O2W", "about": "Each species is calculated as one molecule in vacuum, in its lowest form found. Molecules are chosen to fill series, and some have never been made.", "series": ["The ions of MO2F2, in the gas", "The ions of WO2X2, in the gas", "The ions of WOₙF2, in the gas", "The ions of WO2Fₙ, in the gas"], "method": {"structure": "The lowest form found of the neutral, a singlet, from starts that the learned potential OrbMol-v2 proposed. It was relaxed in ωB97X-D3(BJ), in PySCF.", "cross_section": "The binary-encounter-Bethe (BEB) model of Kim and Rudd (Phys. Rev. A 50, 3954), a formula with no fitted constant, on the binding and kinetic energies of Hartree–Fock orbitals from PySCF 2.15.1. Those are in def2-TZVP. The level with the largest share (100%) of the orbital that ωB97X-D3(BJ)'s ion lacks is moved to ωB97M-V's vertical ionisation energy, as is any that lies above that, and the others keep Hartree–Fock's energies, which are often too deep. The rates depend strongly on those levels, so they're rougher than the peak. It's the total over all the ions that a collision gives, but leaves out excitation followed by autoionisation. Orbitals of like energies are listed together. Atoms beyond Ne have that basis uncontracted, and SBKJC core potentials, after Huo and Kim (Chem. Phys. Lett. 319, 576). Ionisation from those cores is left out.", "on_G₀W₀'s_levels": "The same sum, on ωB97X-D3(BJ)'s orbitals in that basis, with their binding energies from PySCF's G₀W₀ (density-fitted, by analytic continuation), and with no level moved. Each estimates a band of the photoelectron spectrum, without spin–orbit coupling, though beyond about 20 eV a real band often breaks up into satellites. Levels that DFT puts deeper than 40 eV only keep DFT's energies, and are marked so. A level's make-up is Löwdin's, in the free atoms' orbitals.", "dipole_and_polarisability": "ωB97M-V without its VV10 term, in PySCF, with all electrons in x2c-TZVPPall and diffuse functions. The polarisability is the electronic part alone, from the dipole in small static fields."}, "checks_against_measurements": ["On 1 measured peak cross section of a transition metal's compound, BEB on Hartree–Fock's levels is off by 0.30 Å² (2.0%), but that is too few to judge. BEB on G₀W₀'s levels is off by 9.7%.", "The rates, and the cross sections away from the peak, aren't checked.", "On 23 measured first photoelectron bands of transition metals' compounds (mostly closed shells), G₀W₀ is off by a mean of 0.25 eV (2.6%) and at most 0.7 eV, which passes the limit of 5% that was set beforehand. Their deeper levels aren't checked.", "On 16 measured polarisabilities (of hydrides, halides, three metallocenes and OsO4), ωB97M-V is off by a mean of 0.31 Å³ (3.6%), which passes the limit of 6% that was set beforehand, as do its trends. It had no case like this one, so this counts as unchecked."], "doubts": ["Some of these results are doubtful; see the notes after them."], "vertical_ionisation_energy_eV": {"ωB97M-V": 12.23, "PBE0-D3(BJ)": 12.07, "r²SCAN-D4": 11.95, "B2GP-PLYP-D3(BJ)": 12.61, "CCSD(T)": 12.33}, "Hartree–Fock_orbitals_[binding_eV,kinetic_eV,electrons]": [[14.0, 62.8, 2, "moved to the ionisation energy"], [14.8, 57.8, 2], [15.5, 62.4, 4], [16.8, 69.1, 2], [17.5, 56.8, 2], [18.9, 83.8, 2], [19.8, 75.9, 6], [20.6, 78.9, 4], [35.1, 81.8, 4], [43.9, 106.3, 4], [59.4, 49.9, 6], [99.5, 36.8, 2], [561.2, 794.6, 4], [717.0, 1013.4, 4]], "BEB_cross_section_Å²": {"15 eV": 0.158, "20 eV": 1.04, "30 eV": 3.42, "50 eV": 5.99, "70 eV": 7.08, "100 eV": 7.6, "200 eV": 6.96, "500 eV": 4.58, "1000 eV": 2.91}, "its_peak": {"eV": 112, "Å²": 7.63}, "BEB_rate_coefficient_for_Maxwellian_electrons_m³_per_s": {"kT = 2 eV": {"value": 3e-17, "with_the_methods'_highest_and_lowest_ionisation_energies": [2.6e-17, 3.3e-17]}, "kT = 3 eV": {"value": 4.1e-16, "with_the_methods'_highest_and_lowest_ionisation_energies": [3.8e-16, 4.3e-16]}, "kT = 5 eV": {"value": 4.2e-15, "with_the_methods'_highest_and_lowest_ionisation_energies": [4.1e-15, 4.4e-15]}, "kT = 10 eV": {"value": 3.2e-14, "with_the_methods'_highest_and_lowest_ionisation_energies": [3.2e-14, 3.3e-14]}}, "on_G₀W₀'s_levels": {"G₀W₀_levels_[binding_eV,kinetic_eV,electrons,make-up]": [[12.3, 65.6, 2, "98% O 2p"], [13.5, 65.5, 4, "78% O 2p"], [14.0, 67.4, 2, "58% O 2p, 26% F 2p"], [14.7, 73.7, 2, "55% O 2p, 26% F 2p"], [15.3, 59.9, 2, "59% O 2p"], [16.3, 85.1, 2, "98% F 2p"], [17.1, 71.7, 6, "69% F 2p"], [17.9, 78.5, 4, "77% F 2p"], [29.6, 83.1, 4, "80% O 2s"], [37.7, 107.6, 4, "90% F 2s"], [53.0, 49.7, 6, "95% W 5p", "DFT's"], [88.5, 37.2, 2, "97% W 5s", "DFT's"], [524.4, 793.9, 4, "100% O 1s", "DFT's"], [675.1, 1012.9, 4, "100% F 1s", "DFT's"]], "BEB_cross_section_Å²": {"15 eV": 0.304, "20 eV": 1.81, "30 eV": 4.6, "50 eV": 7.49, "70 eV": 8.66, "100 eV": 9.14, "200 eV": 8.2, "500 eV": 5.32, "1000 eV": 3.36}, "its_peak": {"eV": 105, "Å²": 9.15}, "BEB_rate_coefficient_for_Maxwellian_electrons_m³_per_s": {"kT = 2 eV": 4.9e-17, "kT = 3 eV": 6.6e-16, "kT = 5 eV": 6.3e-15, "kT = 10 eV": 4.4e-14}, "agreement": "Its first level, at 12.35 eV, is 1% above ωB97M-V's vertical ionisation energy. Its peak is 20% above that on Hartree–Fock's levels, and its rate at kT = 3 eV is 61% above theirs."}, "in_ωB97M-V": {"dipole_moment_D": 1.63, "mean_polarisability_Å³": 6.17}, "atoms_in_ωB97X-D3(BJ)_Å": "W 0.000 0.000 0.000; O 0.428 -1.633 -0.071; O 0.056 0.597 -1.579; F 1.228 0.913 1.047; F -1.728 0.155 0.654", "notes_on_the_results": {"doubts": ["In the reference determinant of B2GP-PLYP-D3(BJ), WO2F2⁺ at the neutral's structure is a mixture of spins (⟨S²⟩ is 0.93, against 0.75 for a pure doublet), which makes B2GP-PLYP-D3(BJ) less sure."]}, "run_times": ["ωB97X-D3(BJ) relaxations of a neutral species, with its vibrations, and its single points in four functionals and with spin–orbit coupling, and its ions at that structure, its Hartree–Fock orbitals and its dipole in small fields, in PySCF (5 atoms): 553 s on 4 vCPUs (AMD EPYC).", "ωB97X-D3(BJ) single points of a neutral and its cation, with the neutral's Hartree–Fock orbitals and G0W0 levels, in PySCF (5 atoms): 30 s on 4 vCPUs (AMD EPYC)."]}